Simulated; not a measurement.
{"formula": "SbOF3", "space_group": "P-1", "property": "large polarons", "method": {"name": "r²SCAN+rVV10, by Fröhlich's model and Feynman's solution of it, from the band masses, the Born charges and the vibrations at Γ, with the response to a field in r²SCAN", "program": "dft", "known_error": "In our tests on six simple semiconductors and halides, the electrons' coupling lay within 20% of the value that follows from measurements in five (listed by Devreese, arXiv:cond-mat/0004497) and was half of it in CuCl (whose measured phonon we took from memory), and holes, edges of d or f bands and compounds of Pb, Bi or Po weren't tested."}, "notes": ["Spin–orbit coupling is left out. Where an edge is made of the levels of Sb, other than s levels, it can change that carrier's mass severalfold, and the other values change with the mass.", "Masses are in electron masses, at the polar phonons' energy from each band edge, and α is the Fröhlich coupling. The model leaves out short-range forces, which can trap a carrier whatever its α.", "Here k is in the reciprocal vectors of the cell that is given.", "The remaining notes are on the crystal's structure and ground state.", "The gap of a halide in r²SCAN+rVV10 is typically 25 to 35% too narrow, by our tests."], "caution": "The crystal's structure or ground state is in some doubt; see the notes after the results.", "values": {"electron_frohlich_coupling": 3.54, "electron_polaron_binding_meV": 178, "electron_polaron_mass_m_e": 1.6, "hole_frohlich_coupling": 14.6, "hole_polaron_binding_meV": null, "hole_polaron_mass_m_e": null, "mean_longitudinal_polar_phonon_meV": 48}, "structure": {"cell": {"a": 5.428, "b": 7.787, "c": 8.277, "alpha": 95.44, "beta": 115.02, "gamma": 100.42}, "sites": [["Sb", "2i", 0.0284, 0.0281, 0.2103], ["Sb", "2i", 0.0877, 0.3159, 0.5736], ["O", "2i", 0.0314, 0.7688, 0.6785], ["O", "2i", 0.1288, 0.8903, 0.3969], ["F", "2i", 0.0641, 0.8587, 0.0159], ["F", "2i", 0.184, 0.4475, 0.8003], ["F", "2i", 0.2336, 0.559, 0.5192], ["F", "2i", 0.3437, 0.1038, 0.9061], ["F", "2i", 0.4011, 0.1293, 0.2699], ["F", "2i", 0.4458, 0.2766, 0.6463]], "relaxed_in": "r²SCAN+rVV10", "starting_structure": "a calculated one from the Alexandria database"}, "ground_state": {"method": "r²SCAN+rVV10", "program": "dft", "energy_above_hull_meV_per_atom": 33, "magnetic_order": "none"}, "notes_on_the_results": {"notes": ["ε∞ is 2.30 and ε₀ is 5.54, and 1/ε∞ − 1/ε₀, as a mean over directions, is 0.245. The longitudinal polar modes that screen most lie between 24 and 107 meV. One mean stands for them only roughly.", "Electrons, at Γ: the conductivity mass is 0.70, and α uses ⟨√m⟩² = 0.70. Summed over the polar modes, α is 3.54, and with a mean phonon of 48 meV the length √(ħ/2mω) is 10.7 Å. The polaron is bound by 178 meV, and its mass is 1.6.", "Holes, at the zone-boundary point k = (0, 0.5, 0): the conductivity mass is 11, and α uses ⟨√m⟩² = 11. Summed over the polar modes, α is 14.56, and with a mean phonon of 48 meV the length √(ħ/2mω) is 2.7 Å. The polaron is bound by 1210 meV, and its mass is 11000. With the band's anisotropy, the coupling adds to the polaron's mass, to first order, as α = 18.90 would in a round band. By direction and band, the masses run from about 3.4 to 38 or more, so one mass stands for them only roughly. The polaron's binding and mass count as no value, since so strongly coupled a carrier may well trap itself and hop, which a large polaron's model doesn't describe. Many carriers would lie further from the edge than the band was followed, so the conductivity mass and the polaron's mass are rough.", "Each band within 0.12 eV of an edge is calculated out to 0.4 Å⁻¹ from it, and interpolated smoothly between the calculated directions. The conductivity mass is from the carriers' mean squared speed in those bands, by Boltzmann's weights. Their kT is set to two fifths of the phonons' energy, so that a parabolic band's current would be carried at that energy.", "For the coupling and the range of masses, a band is taken as a parabola in each direction, which understates α and the polaron's mass where it flattens further out. Where it doesn't reach the phonons' energy, the parabola is fitted where it comes nearest to that, and is rough. In the coupling, a split-off band counts by its Boltzmann factor at 300 K, or is left out if it's over 0.04 eV away and flat in some direction. A polaron's mass is the conductivity mass times the factor that Feynman's whole solution gives for the ellipsoid that best fits its band.", "The remaining notes are on the crystal's structure and ground state.", "The crystal's relaxation moved far from the starting structure.", "Another structure of this formula, one built by analogy with a form of IOF₃, in space group P2_12_12_1, whose strongest bonds, judged by their lengths, form a three-dimensional network, lies 27 meV per atom below the crystal."]}, "run_times": {"this_property": ["r²SCAN+rVV10 finite-difference Γ-point phonons with their ground state (20 atoms, 40 k-points): 7.5 min on 16 vCPUs (Intel Xeon).", "r²SCAN DFPT permittivity and Born charges with their ground state (20 atoms, 40 k-points, further k-points of its own for the field's response): 40 s on 16 vCPUs (AMD EPYC).", "r²SCAN+rVV10 single point with band energies, 2 runs (20 atoms, 40 k-points, bands at 189 k-points): 17 s each on 16 vCPUs (Intel Xeon).", "Together these used 2.3 vCPU-hours."]}}